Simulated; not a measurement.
{"formula": "MgRu2Al10", "space_group": "Cmcm", "property": "relaxed structure and formation energy", "method": {"name": "r²SCAN", "program": "dft", "known_error": "On alloys and other crystals with few anions or none in our tests, it missed measured formation enthalpies by 0.05 eV per atom and volumes by 1.5% on average. Its competing phases and elements may have used any of our builds. Put on one zero, their energies agreed within 0.13 meV per atom in nine of ten, but about one magnetic run in fifty ended in another state."}, "notes": ["A learned potential took the relaxation's first steps, and DFT finished it. No distortion of lower symmetry was looked for, except any that an order of spins or orbitals brings, so the crystal may be unstable against one.", "The hull is built from a list of measured and predicted phases of these elements, in the same method. Most of those were relaxed by a learned potential and then loosely by DFT, which in a few left the potential's cell as it was.", "In our tests the cohesive energies of 22 transition metals missed by 0.4 eV per atom on average, and a compound carries its elements' errors in proportion.", "The states at the Fermi level are averaged over about 0.1 eV.", "A label such as Al1 counts that element's sites, in the structure's order.", "The formation energy is relative to hcp Mg, hcp Ru and fcc Al.", "Our list of phases has no other structure of this formula, so none was compared."], "values": {"formation_energy_eV_per_atom": -0.366, "energy_above_hull_meV_per_atom": 9, "cohesive_energy_eV_per_atom": 4.23, "band_gap_eV": 0.0, "states_at_fermi_level_per_eV_per_atom": 0.25, "unenhanced_sommerfeld_coefficient_mJ_per_K2_per_mol_of_atoms": 0.59, "density_g_per_cm3": 3.99, "volume_Å3_per_atom": 15.87, "magnetic_order": "none", "dimensions_of_bonding": 3, "is_polar": false, "nearest_neighbours_Å": {"Ru–Al": 2.54, "Al–Al": 2.61, "Mg–Al": 3.04}, "neighbours": {"Mg": "14 Al at 3.04 to 3.35 Å and 4 Ru at 3.40 Å", "Ru": "10 Al at 2.54 to 2.71 Å and 2 Mg at 3.40 Å [icosahedron]", "Al1": "2 Ru at 2.54 Å, 8 Al at 2.69 to 2.82 Å and 2 Mg at 3.35 Å", "Al2": "8 Al at 2.61 to 2.99 Å, 2 Ru at 2.65 Å and 2 Mg at 3.12 and 3.16 Å", "Al3 and Al5": "8 Al at 2.61 to 2.94 Å, 2 Ru at 2.54 to 2.61 Å and 1 Mg at 3.04 to 3.08 Å", "Al4": "9 Al at 2.65 to 2.99 Å, 2 Ru at 2.71 Å and 1 Mg at 3.16 Å"}, "lowest_mixture_of_other_formulas": [{"formula": "Ru4Al13", "space_group": "C2/m", "share_of_atoms": 0.475, "formation_energy_eV_per_atom": -0.57}, {"formula": "RuAl6", "space_group": "Cmcm", "share_of_atoms": 0.294, "formation_energy_eV_per_atom": -0.346, "structure_is_from": "the Materials Project"}, {"formula": "MgAl2", "space_group": "P6_3/mmc", "share_of_atoms": 0.231, "formation_energy_eV_per_atom": -0.012, "structure_is_from": "the Materials Project"}], "energy_above_that_mixture_meV_per_atom": 9}, "structure": {"cell": {"a": 9.063, "b": 10.144, "c": 8.979}, "sites": [["Mg", "4c", 0, 0.1344, 0.25], ["Ru", "8d", 0.25, 0.25, 0], ["Al", "8e", 0.2295, 0, 0], ["Al", "8f", 0, 0.1465, 0.5974], ["Al", "8f", 0, 0.3737, 0.0398], ["Al", "8g", 0.1516, 0.6295, 0.25], ["Al", "8g", 0.2167, 0.3627, 0.25]], "relaxed_in": "r²SCAN", "before_relaxation": {"source": "a guess, made by putting other elements into a known structure and scaling its cell", "space_group": "Cmcm", "cell": {"a": 9.053, "b": 10.189, "c": 9.08}, "sites": [["Mg", "4c", 0, 0.1248, 0.25], ["Ru", "8d", 0.25, 0.25, 0], ["Al", "8e", 0.2254, 0, 0], ["Al", "8f", 0, 0.1563, 0.5997], ["Al", "8f", 0, 0.3764, 0.0446], ["Al", "8g", 0.1516, 0.6286, 0.25], ["Al", "8g", 0.2231, 0.3636, 0.25]]}}, "notes_on_the_results": {"notes": ["No lower state came from starting with parallel or opposed spins."]}, "run_times": {"relaxation_and_ground_state": ["The learned potential PET-MAD, first guess at the structure, which DFT may not use (26 atoms): 10 s on 4 vCPUs (Intel Xeon).", "r²SCAN single point (26 atoms, 32 k-points, spin-polarised): 21 s on 4 vCPUs (AMD EPYC).", "r²SCAN single point, 9 runs: from 6 s (26 atoms, 96 k-points, light settings) to 20 s (52 atoms, 48 k-points, spin-polarised, light settings) on 16 vCPUs (AMD EPYC), summing to 2.0 min.", "r²SCAN relaxation (26 atoms, 108 k-points, 5 steps): 17 s on 16 vCPUs (AMD EPYC).", "r²SCAN single point with band energies (26 atoms, 108 k-points, bands at 103 k-points): 21 s on 16 vCPUs (Intel Xeon).", "Together these used 44 vCPU-minutes."]}}